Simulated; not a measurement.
{"formula": "KNaMgO2", "space_group": "C2/c", "property": "band gap", "method": {"name": "HSE06, without phonons or spin–orbit coupling, but for the values that name the coupling", "program": "dft", "known_error": "In our tests on four oxides of alkali or alkaline-earth metals to which it gave over 4 eV, HSE06 was 1.0 to 1.7 eV narrower than the measured band gap."}, "notes": ["In hindsight, the tests on four oxides probably overstate HSE06's error by about a fifth, since for Li₂O and CaO they set its indirect gap against a measured one that is probably direct. With its direct gaps for those two, HSE06 is about 0.8 to 1.35 eV too narrow."], "structure": {"cell": {"a": 7.006, "b": 9.731, "c": 5.478, "beta": 126.04}, "sites": [["K", "4e", 0, 0.1302, 0.25], ["Na", "4e", 0, 0.7761, 0.25], ["Mg", "4e", 0, 0.4943, 0.25], ["O", "8f", 0.1762, 0.3929, 0.1292]], "relaxed_in": "r²SCAN", "starting_structure": "a calculated one, made by putting other elements into a structure from the Materials Project or the Crystallography Open Database and relaxing it with the learned potential PET-OMat"}, "values": {"band_gap_eV": 4.22, "gap_type": "direct", "valence_top_at": "Γ", "conduction_bottom_at": "Γ", "least_direct_gap_eV": 4.22, "band_gap_with_spin_orbit_eV": 4.23}, "ground_state": {"method": "r²SCAN", "program": "dft", "energy_above_hull_meV_per_atom": 8, "band_gap_eV": 3.36, "magnetic_order": "none"}, "notes_on_the_results": {"notes": ["The gap with spin–orbit coupling is HSE06's, plus the 0.01 eV that the coupling adds to the gap in r²SCAN on this structure."]}, "run_times": {"this_property": ["HSE06 single point with band energies (10 atoms, 45 k-points, bands at 5 k-points): 6 s on 16 vCPUs (AMD EPYC).", "r²SCAN+SOC single point with band energies (10 atoms, 60 k-points, with a search for the band edges over many further k-points): 11 s on 16 vCPUs (Intel Xeon).", "Together these used 4.5 vCPU-minutes.", "Of these, the runs added for a study of the band edges with spin–orbit coupling (methods run: r²SCAN+SOC) used 2.9 vCPU-minutes.", "A calculation may also rest on runs that weren't added for it."]}}